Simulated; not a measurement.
{"formula": "Y6SnTe2Se3", "space_group": "C2/m", "property": "electric field gradients and quadrupole couplings", "method": {"name": "r²SCAN+rVV10", "program": "dft", "known_error": "In our tests on 74 crystals, 83 quadrupole couplings of various elements lay typically 10% from the measured ones, and within 25% four times in five, though small ones can be far off."}, "notes": ["The gradients are for atoms at rest. Vzz is the tensor's principal value of largest size. A site's number counts its element's sites in the structure's order.", "Spin–orbit coupling is left out, which can move the gradients at and beside Sn and Te. In our tests it moved some heavy elements' by next to nothing, and Bi's in Bi₂Se₃ by over half."], "caution": "Some of these results are doubtful; see the notes after them.", "values": {"sites": {"Y1": {"Vzz_1e21_V_per_m2": -3.26, "asymmetry": 0.14}, "Y2": {"Vzz_1e21_V_per_m2": -3.36, "asymmetry": 0.06}, "Sn": {"Vzz_1e21_V_per_m2": -1.47, "asymmetry": 0.27}, "Te": {"Vzz_1e21_V_per_m2": 4.43, "asymmetry": 0.04}, "Se1": {"Vzz_1e21_V_per_m2": 3.73, "asymmetry": 0.95, "Vzz_axis": "towards a neighbouring Y"}, "Se2": {"Vzz_1e21_V_per_m2": -3.17, "asymmetry": 0.21, "Vzz_axis": "along c"}}}, "structure": {"cell": {"a": 7.294, "b": 12.608, "c": 7.315, "beta": 109.33}, "sites": [["Y", "4i", 0.2304, 0, 0.7275], ["Y", "8j", 0.2499, 0.3388, 0.7298], ["Sn", "2a", 0, 0, 0], ["Te", "4g", 0, 0.334, 0], ["Se", "2d", 0, 0.5, 0.5], ["Se", "4h", 0, 0.1711, 0.5]], "relaxed_in": "r²SCAN+rVV10", "starting_structure": "a calculated one from the Alexandria database"}, "ground_state": {"method": "r²SCAN+rVV10", "program": "dft", "energy_above_hull_meV_per_atom": 25, "magnetic_order": "none"}, "notes_on_the_results": {"notes": ["By Löwdin's projections, Se1's p orbital along the axis of Vzz holds 1.55 electrons, and the two across it 1.56 each on average; Se2's p orbital along the axis of Vzz holds 1.57 electrons, and the two across it 1.55 each on average. These counts move charge from anions to cations, so they compare only between sites with like neighbours, and to about 0.03 electron. In our tests an imbalance of under 0.2 electron followed the gradient poorly.", "At Y1, Y2, Sn and Te, a coarser mesh of k-points may change the gradient by up to a quarter, or by 0.04 × 10²¹ V/m² where it is small.", "Where the asymmetry is near 1, Vzz's sign and axis say little."]}, "run_times": {"this_property": ["r²SCAN+rVV10 single point with electric field gradients, 2 runs (12 atoms): 22 s (288 k-points) and 33 s (600 k-points) on 16 vCPUs (AMD EPYC).", "r²SCAN+rVV10 single point (12 atoms, 288 k-points): 26 s on 16 vCPUs (AMD EPYC).", "Together these used 22 vCPU-minutes."]}}